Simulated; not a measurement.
{"formula": "CaPd3Au", "space_group": "Imma", "property": "Bader charges", "method": {"name": "r²SCAN, with Bader's analysis of the density", "program": "our DFT code", "known_error": "In our tests on over 100 crystals, our DFT code's and VASP's mean charges of an element differed by 0.01 e in the median, and by about 0.3 e at most, in perchlorates, where our DFT code's match a calculation with all the electrons."}, "notes": ["A Bader charge is not an oxidation state: in a salt it's usually smaller, and in an alloy it also counts how the atoms share the space.", "Our own script averages the atoms' charges, and gives any maximum of the density on a bond between two like atoms of a non-metal or metalloid to those atoms.", "Electrons between the atoms, as in an electride, count as an atom's unless the density has a maximum there.", "The values leave out spin–orbit coupling."], "structure": {"cell": {"a": 5.285, "b": 7.444, "c": 9.497}, "sites": [["Ca", "4e", 0, 0.25, 0.4993], ["Pd", "4e", 0, 0.25, 0.2053], ["Pd", "8g", 0.25, 0.5659, 0.25], ["Au", "4a", 0, 0, 0]], "relaxed_in": "r²SCAN", "starting_structure": "a calculated one from the Alexandria database"}, "values": {"mean_charges_e": {"Ca": 1.44, "Pd": -0.31, "Au": -0.52}, "mean_basin_volumes_Å3": {"Ca": 13.4, "Pd": 18.8, "Au": 23.8}}, "ground_state": {"method": "r²SCAN", "program": "our DFT code", "energy_above_hull_meV_per_atom": 52, "magnetic_order": "none"}, "run_times": {"this_property": ["Our DFT code, r²SCAN single point with Bader charges (10 atoms, 576 k-points): 41 s on 4 vCPUs (Intel Xeon)."]}}